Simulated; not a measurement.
{"formula": "MgCrP2O7", "space_group": "C2", "property": "surface energy and band edges", "of": {"face": "(0 1 0)", "terminations": ["Mg, with 2 O at 0.29 Å beneath it as cut", "Cr, with 2 O at 0.36 Å beneath it as cut"]}, "method": {"name": "r²SCAN+U (U = 1 eV on Cr) on a slab", "program": "dft"}, "notes": ["The cut breaks 6.9 Cr–O (2.08 Å) and 6.9 Mg–O (1.99 Å) bonds per nm², for the two new faces together.", "The slab's two sides differ, so its energy and stress are their means, and any pair of numbers is in the order of the terminations.", "The slab is bare and stoichiometric. A learned potential (PET-OMat) chose its cut and starting positions, from which r²SCAN+U relaxed it, with its middle held.", "The remaining notes are on the crystal's structure and ground state.", "In our tests on oxides, the gap in r²SCAN with a U missed measured ones by 0.5 eV on average, and was about as often too wide as too narrow.", "r²SCAN+U can choose the wrong magnetic order, or give one to a crystal that really has none."], "caution": "Some of these results are doubtful; see the notes after them.", "structure": {"cell": {"a": 6.637, "b": 8.337, "c": 4.529, "beta": 105.02}, "sites": [["Mg", "2a", 0, 0, 0], ["Cr", "2a", 0, 0.3773, 0], ["P", "4c", 0.208, 0.677, 0.4098], ["O", "2b", 0, 0.6277, 0.5], ["O", "4c", 0.1268, 0.1865, 0.284], ["O", "4c", 0.1859, 0.8339, 0.2429], ["O", "4c", 0.2372, 0.5343, 0.2115]], "relaxed_in": "r²SCAN+U (U = 1 eV on Cr)", "starting_structure": "a calculated one from the Materials Project", "slab": {"atoms": 110, "thickness_A": 20.8, "surface_cell": {"a": 6.64, "b": 9.06, "gamma": 75.0}}}, "values": {"mean_surface_energy_J_per_m2": null, "ionisation_energy_eV": null, "electron_affinity_eV": null}, "ground_state": {"method": "r²SCAN+U", "program": "dft", "energy_above_hull_meV_per_atom": 25, "magnetic_order": "antiferromagnetic", "kind_of_order_is_decided_in_this_method": false}, "notes_on_the_results": {"notes": ["The slab, or the cell that it's set against, may not have kept the crystal's state of spins and orbitals, since the slab has under a quarter of that cell's gap. So its figures are unreliable, and none is given as a value.", "In the slab's middle, the orbitals that have a U started from the crystal's own filling. Near its faces they went on from a thinner slab's, which had started from that too. The free atoms were slightly shaken. Some or all of the outer Cr ions ended in another filling than the crystal's. The outer ions' other fillings weren't searched, and one may lie lower.", "The remaining notes are on the crystal's structure and ground state.", "Another structure of this formula, one from the Materials Project in space group P-1, lies 14 meV per atom below the crystal.", "The magnetic order is undecided, since the lowest states are too close to rank with confidence."], "on_the_method": {"known_error": "None applies, since it gives no value."}}, "run_times": {"this_property": ["The learned potential PET-OMat, first guess at the structure, which DFT may not use (22 atoms): 10 s on 4 vCPUs (Intel Xeon).", "The learned potential PET-OMat, screening and relaxations of candidate slabs, 6 runs: from 2.4 min (at most 96 atoms, 1 face) to 7.6 min (at most 96 atoms, 9 faces) on 16 vCPUs, summing to 28 min.", "r²SCAN+U single point, 26 runs (spin-polarised): from 12 s (22 atoms, 4×4×4 k-mesh) to 23 min (132 atoms, 45 k-points, cell with vacuum) on 16 vCPUs, summing to 98 min.", "r²SCAN+U relaxation in a fixed cell, 6 runs (spin-polarised): from 51 s (22 atoms, 72 k-points, 7 steps) to 6.6 min (110 atoms, 12 k-points, cell with vacuum, 7 steps) on 16 vCPUs (AMD EPYC), summing to 18 min.", "r²SCAN+U single point with band energies (110 atoms, 20 k-points, bands at 17 k-points, spin-polarised, cell with vacuum): 5.9 min on 16 vCPUs (AMD EPYC).", "r²SCAN+U single point with band energies (22 atoms, 36 k-points, bands at 1 k-point, spin-polarised): 17 s on 4 vCPUs (AMD EPYC).", "HSE06 single point with band energies (22 atoms, 36 k-points, bands at 2 k-points, spin-polarised): 44 s on 16 vCPUs (AMD EPYC).", "HSE06 single point, unfinished (66 atoms, 6 k-points, spin-polarised, cell with vacuum): 13 h on 16 vCPUs (AMD EPYC).", "Together these used 240 vCPU-hours.", "These runs were for 6 cuts of its faces together."]}}